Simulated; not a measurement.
{"formula": "Sr2MgPtO6", "space_group": "Fm-3m", "property": "band gap", "method": {"name": "HSE06, without phonons or spin–orbit coupling", "program": "dft", "known_error": "In our one test on a magnet of a 4d or 5d metal HSE06's gap was about 2 eV wider than the measured one, and in 44 magnetic insulators of 3d metals it missed by 0.7 eV on average."}, "notes": ["Whether the gap is direct is judged in the zone of the magnetic cell, which is twice as large as the crystal's primitive cell and folds its bands.", "HSE06 with spin–orbit coupling isn't set up here for magnets.", "Spin–orbit coupling, which is left out, may change this gap.", "The remaining notes are on the crystal's structure and ground state.", "Without a U, r²SCAN can turn an insulating oxide or halide with moments into a metal.", "The magnetic orders were compared without spin–orbit coupling, which is strong on Pt, and can change which is lowest.", "r²SCAN can give a metal moments that are too large, or that the real one lacks, and can choose the wrong order."], "caution": "Some of these results are doubtful; see the notes after them.", "structure": {"cell": {"a": 7.891}, "sites": [["Sr", "8c", 0.25, 0.25, 0.25], ["Mg", "4a", 0, 0, 0], ["Pt", "4b", 0.5, 0.5, 0.5], ["O", "24e", 0.255, 0, 0]], "relaxed_in": "r²SCAN", "starting_structure": "a calculated one from the Open Quantum Materials Database"}, "values": {"band_gap_eV": 0.67, "gap_type": "indirect", "least_direct_gap_eV": 0.91, "band_gap_with_spin_orbit_eV": null, "sizes_of_the_largest_moments_within_atomic_spheres_μB": {"Pt": 0.65, "O": 0.15}}, "ground_state": {"method": "r²SCAN", "program": "dft", "energy_above_hull_meV_per_atom": 1, "band_gap_eV": 0.0, "band_gap_with_spin_orbit_eV": 0.0, "magnetic_order": "antiferromagnetic"}, "notes_on_the_results": {"notes": ["HSE06 can hold up moments and open a false gap in a compound of a 4d or 5d metal that is really a metal, as many ruthenates and molybdates are.", "The structure was relaxed as a metal's, since r²SCAN leaves it no gap.", "The remaining notes are on the crystal's structure and ground state.", "Spin–orbit coupling takes the ground state's density of states at the Fermi level from 0.32 to 0.41 per eV per atom.", "By the formula's charges, its Pt has four 5d electrons, and in an octahedron spin–orbit coupling usually leaves such an ion with no moment (J = 0). So the real crystal may well have no moments on Pt, and no order of them. In our tests K₂OsBr₆ and Ba₂YIrO₆ kept their moments even with the coupling, though both are really non-magnetic (Warzanowski et al., doi:10.1103/PhysRevB.108.125120, 2023; and Hammerath et al., arXiv:1707.06027, 2017).", "Spin–orbit coupling takes the ground state's largest spin moment from 0.49 to 0.33 μB."]}, "run_times": {"this_property": ["HSE06 single point with band energies, 3 runs (20 atoms, 64 k-points, spin-polarised): from 62 s (bands at 3 k-points) to 83 s (bands at 9 k-points) on 16 vCPUs (AMD EPYC), summing to 3.5 min.", "PBEsol+U single point, 4 runs (20 atoms, 16 k-points, spin-polarised): 6 to 9 s each on 4 vCPUs, summing to 32 s.", "PBEsol+U search for the lowest filling of the orbitals (20 atoms, 16 k-points, spin-polarised, light settings): 6 s on 4 vCPUs (Intel Xeon).", "Together these used 59 vCPU-minutes."]}}